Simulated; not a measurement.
{"formula": "V2Ru3Rh3", "space_group": "Pmmm", "property": "electric field gradients and quadrupole couplings", "method": {"name": "r²SCAN", "program": "dft", "known_error": "In our tests on 74 crystals, none a known magnet or with a U, 83 quadrupole couplings lay typically 10% from the measured ones, but small ones can be far off, and in four salts with nearly degenerate d orbitals Fe's Mössbauer splittings were mostly 1.6 to 3 times too large."}, "notes": ["The gradients are for atoms at rest. Vzz is the tensor's principal value of largest size. A coupling is the size of eQVzz/h, for the isotope's tabulated quadrupole moment Q (Stone, IAEA, INDC(NDS)-0833, 2021). A site's number counts its element's sites in the structure's order.", "The gradients are those of the magnetic state, whose order, uneven filling of the orbitals or slight distortion can give a site a gradient or an asymmetry that the structure's symmetry forbids. Where it makes a site's atoms differ, the largest is given. An NQR line leaves out the hyperfine field of that order, which would split it."], "caution": "Some of these results are doubtful; see the notes after them.", "values": {"sites": {"V": {"Vzz_1e21_V_per_m2": 0.42, "asymmetry": 0.93, "Vzz_axis": "along b", "isotope": "51V", "quadrupole_coupling_size_MHz": 0.527, "highest_NQR_line_MHz": 0.103}, "Ru1": {"Vzz_1e21_V_per_m2": -0.8, "asymmetry": 0.42, "isotope": "101Ru", "quadrupole_coupling_size_MHz": 8.93, "highest_NQR_line_MHz": 2.6}, "Ru2": {"Vzz_1e21_V_per_m2": 0.97, "asymmetry": 0.84, "isotope": "101Ru", "quadrupole_coupling_size_MHz": 10.8, "highest_NQR_line_MHz": 2.92}, "Ru3": {"Vzz_1e21_V_per_m2": -1.12, "asymmetry": 0.66, "isotope": "101Ru", "quadrupole_coupling_size_MHz": 12.4, "highest_NQR_line_MHz": 3.48}, "Rh1": {"Vzz_1e21_V_per_m2": -1.71, "asymmetry": 0.2}, "Rh2": {"Vzz_1e21_V_per_m2": -1.96, "asymmetry": 0.28}}}, "structure": {"cell": {"a": 3.773, "b": 3.777, "c": 7.543}, "sites": [["V", "2q", 0, 0, 0.2478], ["Ru", "1b", 0.5, 0, 0], ["Ru", "1d", 0.5, 0, 0.5], ["Ru", "1e", 0, 0.5, 0], ["Rh", "1g", 0, 0.5, 0.5], ["Rh", "2t", 0.5, 0.5, 0.2508]], "relaxed_in": "r²SCAN", "starting_structure": "a calculated one from the Alexandria database"}, "ground_state": {"method": "r²SCAN", "program": "dft", "energy_above_hull_meV_per_atom": 47, "magnetic_order": "ferromagnetic", "kind_of_order_is_decided_in_this_method": false}, "notes_on_the_results": {"notes": ["By Löwdin's projections, V's d orbitals hold 3.80 electrons, and dxy + dx²−y² − (dxz + dyz)/2 − dz² is +0.03, with z along the axis of Vzz. These counts move charge from anions to cations, so they compare only between sites with like neighbours, and to about 0.03 electron. A positive imbalance makes Vzz more positive, but uneven p orbitals, which aren't counted, often outweigh it.", "At Ru1, Ru2, Ru3, Rh1 and Rh2, a coarser mesh of k-points may change the gradient by up to a quarter, or by 0.04 × 10²¹ V/m² where it is small.", "Where the asymmetry is near 1, Vzz's sign and axis say little.", "The remaining notes are on the crystal's structure and ground state.", "The magnetic order is undecided, since the lowest states are too close to rank with confidence. DFT often gives a metal weak moments that the real one lacks, so this one's may not be real."]}, "run_times": {"this_property": ["r²SCAN single point with electric field gradients, 2 runs (8 atoms, spin-polarised): 1.8 min (1,764 k-points) and 2.7 min (3,600 k-points) on 16 vCPUs (AMD EPYC).", "r²SCAN single point (8 atoms, 800 k-points, spin-polarised): 63 s on 16 vCPUs (AMD EPYC).", "Together these used 89 vCPU-minutes."]}}